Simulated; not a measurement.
{"formula": "FrPtTl", "space_group": "C2/m", "property": "optical response and colour of a metal", "method": {"name": "r²SCAN", "program": "dft", "known_error": "In our tests on 21 metals, its reflectance near 633 nm missed the measured one by 4 percentage points in the median, but by 19 to 28 in copper, TiN and AuAl₂, and in an earlier test by 38 in VN."}, "notes": ["The spectrum is that of independent particles, without local fields or spin–orbit coupling. The free electrons' damping isn't calculated, but taken as 0.1 eV. The transitions between bands are smeared by 0.1 eV, and their lifetimes, which would smooth peaks and dips, are left out.", "A reflectance is a flat surface's at normal incidence, and the colour is that of its mirror reflection in daylight. They and ε are means over polarisations. The film is free-standing and has that mean ε, and the sunlight is AM1.5G. The sphere is far smaller than the wavelength, and a value for a range is a mean over photon energy.", "The lowest plasmon is taken as the first energy at which ε₁ rises through zero with an ε₂ under 2, or under 5 if that zero is sharp.", "The remaining notes are on the crystal's structure and ground state.", "Nearly all the compounds of Fr from which the hull is built are copies of like elements' compounds, so a missing competing phase is likelier than usual."], "values": {"unscreened_plasma_energy_of_free_electrons_eV": 2.4, "least_unscreened_plasma_energy_over_polarisations_eV": 1.93, "polarisation_of_plasmon_and_onset": "in the direction in which the crystal conducts best", "lowest_plasmon_eV": null, "interband_onset_eV": null, "reflectance_percent": {"450 nm": 42, "550 nm": 42, "633 nm": 43, "650 nm": 42}, "permittivity_at_633_nm": {"ε1": 2.5, "ε2": 12}, "interband_ε2": {"0.5 eV": 16, "0.75 eV": 14, "1 eV": 13, "1.25 eV": 19, "1.5 eV": 15, "2 eV": 12, "3 eV": 9.7, "5 eV": 3.1}, "colour_CIELAB": {"L*": 71, "a*": 1, "b*": 0, "C*": 1}, "sunlight_absorbed_by_an_opaque_piece_percent": 57, "daylight_through_a_10_nm_film_percent": 39, "width_of_hyperbolic_range_eV": 0.0, "absorption_of_a_small_sphere_in_water_um2_per_um3": {"400 to 700 nm": 17, "700 to 1350 nm": 6.0}, "mean_interband_ε2_from_800_to_2500_nm": 16}, "structure": {"cell": {"a": 12.913, "b": 4.511, "c": 8.835, "beta": 126.27}, "sites": [["Fr", "4i", 0.0755, 0, 0.3428], ["Pt", "4i", 0.3846, 0, 0.958], ["Tl", "4i", 0.2756, 0, 0.1625]], "relaxed_in": "r²SCAN", "starting_structure": "a guess, made by putting other elements into another crystal's structure, with its cell estimated from like compounds, by learned potentials and a fit to DFT's volumes"}, "ground_state": {"method": "r²SCAN", "program": "dft", "energy_above_hull_meV_per_atom": 30, "magnetic_order": "none"}, "notes_on_the_results": {"notes": ["The free electrons' plasma energy is 2.40 eV (2.9 along b, 2.3 at 7° from a and 1.9 nearly perpendicular to the ab plane). The plasmon is given for light polarised in the direction in which the crystal conducts best. That polarisation's ε₁ first rises through zero at 0.84 eV, but with an ε₂ of 8.7 that is too damped to count as a plasmon. That polarisation has no plasmon up to 21 eV.", "Up to 8 eV, the mean ε₂ of the transitions between bands has a local peak of 19 at 1.3 eV. For light polarised in the direction in which the crystal conducts best, the ε₂ of the transitions between bands is already over 1 at 0.3 eV, the lowest energy that is looked at, so no onset is given.", "At 633 nm, by axis, ε is −7.9 + 18i at 18° from a, 7.1 + 14i along b and 8.3 + 4.8i at 19° from c. Depending on the polarisation, the reflectance runs from 26 to 61%, a contrast of 35 points.", "Between 0.5 and 5 eV, a small sphere of it in water absorbs with its most prominent peak at 4.37 eV, where its cross-section for each volume is 85 μm² per μm³ and ε is −1.8 + 2.7i for the polarisation that absorbs most. The sphere's plasmon needs ε₁ near −3.5 and a small ε₂.", "From 1.41 eV to 6.08 eV, ε₁ is negative for one polarisation and positive for another, and that is the widest of several such stretches. But to count as hyperbolic it has to be larger in size than ε₂ in both, and no such range is 0.05 eV wide. Within that stretch it comes nearest at 2.52 eV, where ε is −7.3 + 9.1i at 3° from a and 7.2 + 4.8i nearly perpendicular to the ab plane."]}, "run_times": {"this_property": ["r²SCAN single point with independent-particle optics (6 atoms, 300 k-points, 66 empty bands, k·p interpolation between the k-points): 86 min on 4 vCPUs (Intel Xeon)."]}}